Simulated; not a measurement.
{"formula": "RhPtIn2", "space_group": "P4/mmm", "property": "electric field gradients and quadrupole couplings", "method": {"name": "r²SCAN", "program": "dft", "known_error": "These runs use's own PAW data, which differ from the ground state's."}, "notes": ["The gradients are for atoms at rest. Vzz is the tensor's principal value of largest size. A coupling is the size of eQVzz/h, for the isotope's tabulated quadrupole moment Q (Stone, IAEA, INDC(NDS)-0833, 2021).", "Spin–orbit coupling is left out, which can move the gradients at and beside Pt and In. In our tests it moved some heavy elements' by next to nothing, and Bi's in Bi₂Se₃ by over half.", "We haven't compared a gradient at Pt with measurement, so the known error doesn't cover it."], "caution": "Some of these results are doubtful; see the notes after them.", "values": {"sites": {"Pt": {"Vzz_1e21_V_per_m2": -10.6, "asymmetry": 0.0, "Vzz_axis": "along c (towards a neighbouring Rh)"}, "Rh": {"Vzz_1e21_V_per_m2": -0.19, "asymmetry": 0.0}, "In": {"Vzz_1e21_V_per_m2": 1.94, "asymmetry": 0.0, "isotope": "115In", "quadrupole_coupling_size_MHz": 36.1, "highest_NQR_line_MHz": 6.02}}}, "structure": {"cell": {"a": 3.353, "c": 6.074}, "sites": [["Pt", "1a", 0, 0, 0], ["Rh", "1b", 0, 0, 0.5], ["In", "2h", 0.5, 0.5, 0.2548]], "relaxed_in": "r²SCAN", "starting_structure": "a guess, made by putting other elements into a structure that a learned potential had relaxed, and scaling its cell"}, "ground_state": {"method": "r²SCAN", "program": "dft", "energy_above_hull_meV_per_atom": 82, "magnetic_order": "none"}, "notes_on_the_results": {"notes": ["By Löwdin's projections in the DFT code, Pt's d orbitals hold 9.14 electrons, and dxy + dx²−y² − (dxz + dyz)/2 − dz² is +0.06, with z along the axis of Vzz. These counts move charge from anions to cations, so they compare only between sites with like neighbours, and to about 0.03 electron. A positive imbalance makes Vzz more positive, but uneven p orbitals, which aren't counted, often outweigh it.", "The gradient at Pt is what is left of large parts that cancel.", "At Rh and In, a coarser mesh of k-points may change the gradient by up to a quarter, or by 0.04 × 10²¹ V/m² where it is small."]}, "run_times": {"this_property": ["r²SCAN single point with electric field gradients (4 atoms, 14,976 k-points): 1.9 min on 4 vCPUs (Intel Xeon).", "r²SCAN single point with electric field gradients on a coarser k-mesh as a check (4 atoms, 5,776 k-points): 43 s on 4 vCPUs (Intel Xeon).", "r²SCAN single point (4 atoms, 3,072 k-points): 13 s on 4 vCPUs (AMD EPYC).", "Together these used 11 vCPU-minutes."]}}